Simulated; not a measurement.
{"formula": "Co7O2(AsO6)(AsO4)", "space_group": "Imma", "property": "refractive index and optical absorption", "method": {"name": "r²SCAN+U by independent particles, moved to HSE06's gap, without excitons, local fields, phonons or spin–orbit coupling", "program": "dft", "known_error": "We have no test on magnets, and in our tests on 54 other crystals with direct gaps over 1.2 eV, it missed the refractive index measured below the gap by 3% on average."}, "notes": ["In a magnet one shift for all transitions is crude, and those within an ion's own shell, which colour many such crystals, are missing. Its magnetic order, with its orbitals, has less symmetry than the given structure, and so adds to any difference between polarisations. Domains, or warmth, would average that part out.", "The onsets share the error of HSE06's gap. In our tests on 44 magnetic insulators of 3d metals, HSE06 missed the measured gap, mostly an edge of absorption, by 0.7 eV on average, and was usually too wide.", "The remaining notes are on the crystal's structure and ground state.", "In our tests on oxides, the gap in r²SCAN with a U missed measured ones by 0.5 eV on average, and was about as often too wide as too narrow.", "r²SCAN+U can choose the wrong magnetic order, or give one to a crystal that really has none."], "structure": {"cell": {"a": 5.841, "b": 18.123, "c": 8.5}, "sites": [["Co", "4c", 0.25, 0.25, 0.25], ["Co", "8g", 0.25, 0.0888, 0.25], ["Co", "8h", 0, 0.0718, 0.6284], ["Co", "8h", 0, 0.1643, 0.9784], ["As", "4a", 0, 0, 0], ["As", "4e", 0, 0.25, 0.621], ["O", "8h", 0, 0.0084, 0.2167], ["O", "8h", 0, 0.1692, 0.2189], ["O", "8h", 0, 0.1726, 0.7331], ["O", "8i", 0.2412, 0.25, 0.5085], ["O", "16j", 0.2182, 0.074, 0.9958]], "relaxed_in": "r²SCAN+U (U = 2.3 eV on Co)", "starting_structure": "a calculated one from the Materials Project"}, "values": {"refractive_index_at_long_wavelengths": 2.0, "electronic_permittivity": 4.01, "refractive_index_at_589_nm": 2.05, "refractive_index_at_589_nm_by_polarisation": {"along a": 2.05, "along b": 2.07, "along c": 2.03}, "birefringence_at_long_wavelengths": 0.036, "birefringence_at_589_nm": 0.04, "abbe_number": 26, "onset_of_direct_absorption_at_1_per_μm_eV": 3.82, "onset_above_band_gap_eV": 0.88, "onset_of_direct_absorption_at_10_per_μm_eV": 4.34, "direct_absorption_at_589_nm_per_μm": 0, "efficiency_of_an_ideal_solar_cell_0.5_μm_thick_by_direct_absorption_percent": 0.8}, "ground_state": {"method": "r²SCAN+U", "program": "dft", "energy_above_hull_meV_per_atom": 0, "magnetic_order": "antiferromagnetic"}, "notes_on_the_results": {"notes": ["Every transition is moved up by 0.91 eV, which makes the least direct gap 2.94 eV, as in HSE06. That is also its band gap.", "The transition across r²SCAN+U's least direct gap, at Γ, is forbidden or nearly so: its Kane energy 2|p|²/m is under 0.01 eV. The first transition at that point whose mean Kane energy is 1 eV or more lies 1.84 eV higher.", "Direct absorption that is under 1 per μm, but can still matter in a thick piece, begins at the least direct gap of 2.94 eV.", "Some polarisation reaches 1 per μm at 3.73 eV, and at 3.88 eV all of them do, a spread of 0.15 eV. By axis, it is first reached at 3.88 eV along a, 3.84 eV along b and 3.73 eV along c.", "Up to 10 eV, the mean ε₂, smoothed by 0.1 eV, has a peak of 3.2 at 8.5 eV.", "Sunlight (AM1.5G) offers 2.2 mA/cm² above the band gap of 2.94 eV, of which a film 500 nm thick on a mirror, with no reflection at its front, absorbs 0.3. With only the radiative loss of a perfect absorber with that gap, a film's efficiency would be 0.8%."]}, "run_times": {"this_property": ["HSE06 single point with band energies (42 atoms, 16 k-points, bands at 3 k-points, spin-polarised): 3.4 min on 32 vCPUs (AMD EPYC).", "r²SCAN+U single point with independent-particle optics (42 atoms, 96 k-points, 48-point k-mesh for the optics, 397 bands, k·p interpolation between the k-points, spin-polarised): 6.4 min on 16 vCPUs (AMD EPYC).", "r²SCAN+U single point with independent-particle optics (42 atoms, 96 k-points, 1 k-point for the optics, 126 empty bands, spin-polarised): 14 min on 16 vCPUs (AMD EPYC).", "Together these used 7.3 vCPU-hours."]}}